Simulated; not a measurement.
{"title": "On GaF₃(01-12) with one added GaF₃ unit, one Ga atom takes 1 OCH₃ in exchange for the surface's halide", "sort": "ligand exchange", "process": "A model of a step in thermal atomic layer etching. Materials and reagents are varied systematically, so this pair needn't be a known or workable etch.", "surface": "GaF₃(01-12) with one added GaF₃ unit. The reacting atom is the added Ga. It starts with 6 F as neighbours, of which 1 F is terminal.", "notation": "Each energy is that of its equation's right side less the left, so it's negative where energy is released. What isn't in square brackets is a gas.", "series": [{"series": "On fluorides and fluorinated surfaces, a metal atom takes 1 OCH₃ in exchange for the surface's halide", "what_changes": "the surface", "here": "GaF₃(01-12) with one added GaF₃ unit"}, {"series": "On surfaces of GaF₃, a metal atom takes 1 OCH₃ in exchange for the surface's halide", "what_changes": "the face or the site", "here": "GaF₃(01-12) with one added GaF₃ unit"}, {"series": "On GaF₃(01-12) with one added GaF₃ unit, one Ga atom takes 1 of an anionic ligand in exchange for the surface's halide", "what_changes": "the ligand", "here": "OCH₃"}, {"series": "On GaF₃(01-12) with one added GaF₃ unit, one Ga atom takes one OCH₃ after another", "what_changes": "their number", "here": 1}], "method": {"slab": "The slab was cut from the crystal, at r²SCAN+rVV10's lattice, as a stoichiometric and nonpolar one whose ending the learned potential PET-MAD chose. Both its sides were relaxed in r²SCAN+rVV10 before its lowest atoms were held. One formula unit was then put on top, in the lowest place that the potential found, as a model of a rough surface. For this record DFT relaxed all but the 56 held atoms of the slab's 196 (Ga₄₉F₁₄₇), in a periodic cell of 14.21 by 14.21 Å at 86° (2.01 nm²) that is 32.5 Å high.", "dft": "Plane-wave PAW DFT in our DFT code, with a cutoff of 570 eV (around which the plane waves fade out), the Γ point alone, Gaussian smearing of 0.02 eV and a dipole correction. Each gas is one molecule in a box, at the same cutoff. Structures were converged on r²SCAN+rVV10's own forces, to 0.03 eV/Å unless a doubt says otherwise, by our optimiser, in which a learned potential only chooses the next point. Each energy is then a single point with a search for lower electronic states, magnetic ones included. The values in HSE06-D3(BJ), rev-vdW-DF2, RPBE and ωB97M-V are such single points on r²SCAN+rVV10's structures, and not those methods' own minima or saddles. RPBE has no dispersion term, so can put a state that dispersion binds, as it does a large adsorbed molecule, far too high.", "search": "Each changed surface was searched with the potential PET-MAD-S 1.6, learned from r²SCAN without spin, with D3(BJ) added, in 144 to 480 relaxations from random starts, short hot dynamics, ligands placed anew and hops of anions. Only forms in which every ligand is whole and bonded to the reacting atom, and no other metal atom has moved by over 1.6 Å, were counted. Those counts include a deeper search, from new starts and with more moves of anions, for the surface without its Ga atom and 3 F. The vacancy was also searched without the limit on moves, which gained 0.1 eV at most. Molecules' shapes and spins were searched with the learned potential OrbMol-v2. DFT relaxed the lowest one or few of each, and its own lowest is given. A lower form may exist.", "crystal": "The bulk crystal is GaF₃ in the space group R-3c, relaxed in r²SCAN+rVV10, with a 5×5×5 mesh of k-points."}, "known_errors": ["This sort missed our check against the temperatures at which chlorosilanes and TiCl₄ begin to etch fluoride powders, which tests only an order. Over 17 cases, the energy of an atom's whole removal from one flat face in r²SCAN+rVV10 put 28 of 38 like pairs (74%) in the measured order, where the mark was 75% and chance gives 50%. Those cases rest on seven slabs, and no other ligand or sort of surface was tested.", "A search with twice the effort and another seed led DFT to a form of one of the changed surfaces over 0.1 eV lower in 11 of 46 repeated cases (by up to 1.33 eV). Those repeats were made without any deeper search. On halides, slabs with 1.5 to 2.1 times the atoms changed 12 cases' energies by 0.076 eV on average (2.1% of their mean size), and by at most 0.22. VASP, on the same structures and where it found the same total moments, changed 26 cases' energies by 0.035 eV on average (1.3% of their mean size), and by at most 0.18. A finer k-mesh changed 24 cases' energies by 0.007 eV on average (0.2% of their mean size), and by at most 0.08.", "With two or more ligands on the atom, one search alone can miss a far lower form. ", "Molecules and crystals passed our check of the changes between like cases, against measured or tabulated enthalpies, which include the vibrations that these energies lack. r²SCAN+rVV10's mean errors, with their shares of the enthalpies' mean size, were 0.17 eV (5%) for 19 sublimations of halides, 0.10 eV (9%) for 13 gaseous dimers and adducts, 0.31 eV (33%) for 9 gas reactions that each exchange two to four F for Cl (half of it from InF₃ alone) and 0.33 eV (35%) for 4 reactions that form gaseous acetylacetonates. In the first two groups its values mostly lie above the enthalpies. On r²SCAN+rVV10's structures the four shares were 4, 8, 50 and 52% in HSE06-D3(BJ); 11, 10, 39 and 46% in rev-vdW-DF2; 43, 42, 41 and 53% in RPBE; 4, 5, 35 and 24% in ωB97M-V.", "Energies are electronic ones, extrapolated to no smearing, with no zero-point, thermal or entropy terms and no spin–orbit coupling. They hold for this slab and coverage, and the slab's size wasn't varied for this case.", "These are differences between minima. No barrier was calculated, nor any decomposition of the ligands, and each gas is the one written molecule, though some would condense or form larger ones."], "values": [{"quantity": "energy to take up the last ligand from its acid", "definition": "[the starting surface] + CH₃OH → [the surface with 1 OCH₃ on its Ga atom and 1 F fewer] + HF", "eV": {"r²SCAN+rVV10": -0.4, "HSE06-D3(BJ)": -0.42, "rev-vdW-DF2": -0.42, "RPBE": -0.06, "ωB97M-V": -0.45}, "agreement": "The 4 methods with dispersion agree on the sign, and span 0.05 eV, or 12% of r²SCAN+rVV10's value. RPBE, without dispersion, has the same sign as r²SCAN+rVV10."}, {"quantity": "energy for the atom to leave with its ligands", "definition": "[the surface with 1 OCH₃ on its Ga atom and 1 F fewer] → [the surface without its Ga atom and 3 F] + GaF₂(OCH₃)", "eV": {"r²SCAN+rVV10": 3.61, "HSE06-D3(BJ)": 3.11, "rev-vdW-DF2": 2.75, "RPBE": 1.25, "ωB97M-V": 3.46}, "agreement": "The 4 methods with dispersion agree on the sign, and span 0.86 eV, or 24% of r²SCAN+rVV10's value. RPBE, without dispersion, has the same sign as r²SCAN+rVV10."}, {"quantity": "energy for the atom to leave as its plain halide", "definition": "[the starting surface] → [the surface without its Ga atom and 3 F] + GaF₃", "eV": {"r²SCAN+rVV10": 3.0, "HSE06-D3(BJ)": 2.49, "rev-vdW-DF2": 2.16, "RPBE": 0.95, "ωB97M-V": 2.8}, "agreement": "The 4 methods with dispersion agree on the sign, and span 0.84 eV, or 28% of r²SCAN+rVV10's value. RPBE, without dispersion, has the same sign as r²SCAN+rVV10."}, {"quantity": "energy of the whole removal from this site", "definition": "[the starting surface] + CH₃OH → [the surface without its Ga atom and 3 F] + GaF₂(OCH₃) + HF", "eV": {"r²SCAN+rVV10": 3.2, "HSE06-D3(BJ)": 2.68, "rev-vdW-DF2": 2.33, "RPBE": 1.2, "ωB97M-V": 3.01}, "agreement": "The 4 methods with dispersion agree on the sign, and span 0.87 eV, or 27% of r²SCAN+rVV10's value. RPBE, without dispersion, has the same sign as r²SCAN+rVV10."}, {"quantity": "energy of the whole removal from the bulk crystal", "definition": "[one Ga atom's share of the bulk crystal] + CH₃OH → GaF₂(OCH₃) + HF", "eV": {"r²SCAN+rVV10": 3.13, "HSE06-D3(BJ)": 2.73, "rev-vdW-DF2": 2.39, "RPBE": 1.39, "ωB97M-V": 2.96}, "agreement": "The 4 methods with dispersion agree on the sign, and span 0.74 eV, or 24% of r²SCAN+rVV10's value. RPBE, without dispersion, has the same sign as r²SCAN+rVV10."}, {"quantity": "dimerisation energy of the product", "definition": "2 GaF₂(OCH₃) → (GaF₂(OCH₃))₂", "eV": {"r²SCAN+rVV10": -2.56, "HSE06-D3(BJ)": -2.39, "rev-vdW-DF2": -2.17, "RPBE": -1.67, "ωB97M-V": -2.49}, "agreement": "The 4 methods with dispersion agree on the sign, and span 0.39 eV, or 15% of r²SCAN+rVV10's value. RPBE, without dispersion, has the same sign as r²SCAN+rVV10."}, {"quantity": "energy to take up the last ligand from another reagent", "definition": "[the starting surface] + Si(CH₃)₃(OCH₃) → [the surface with 1 OCH₃ on its Ga atom and 1 F fewer] + SiF(CH₃)₃", "eV": {"r²SCAN+rVV10": -0.95, "HSE06-D3(BJ)": -0.93, "rev-vdW-DF2": -0.92, "RPBE": -0.67, "ωB97M-V": -0.97}, "agreement": "The 4 methods with dispersion agree on the sign, and span 0.05 eV, or 5% of r²SCAN+rVV10's value. RPBE, without dispersion, has the same sign as r²SCAN+rVV10."}, {"quantity": "energy of the whole removal from this site by that reagent", "definition": "[the starting surface] + Si(CH₃)₃(OCH₃) → [the surface without its Ga atom and 3 F] + GaF₂(OCH₃) + SiF(CH₃)₃", "eV": {"r²SCAN+rVV10": 2.66, "HSE06-D3(BJ)": 2.18, "rev-vdW-DF2": 1.83, "RPBE": 0.58, "ωB97M-V": 2.49}, "agreement": "The 4 methods with dispersion agree on the sign, and span 0.83 eV, or 31% of r²SCAN+rVV10's value. RPBE, without dispersion, has the same sign as r²SCAN+rVV10."}], "notes": ["In the search for the surface with 1 OCH₃ on its Ga atom and 1 F fewer, the learned potential met a form 0.33 eV below its own lowest, in which a ligand broke up or bonded to another atom than a metal's, and which DFT didn't calculate. That form was passed over, so the state may be metastable."], "states": {"about": "All of these are r²SCAN+rVV10's, unless a key names another method. An atom's number is its place in the cell, and a bonded neighbour is any atom within about 1.3 times the sum of the covalent radii. A slab's gap and edges are those of the whole thin slab at its k-points, surface states and underside included, so they aren't the material's own. Where a molecule has no bound empty level, its LUMO is a state of its box. The dipole is the whole cell's, and is positive where its positive end is on top. Numbers differ from state to state. Positions are those of the reacting atom, its ligands and their bonded neighbours, or of the atoms around a vacancy, with the vacuum along +z.", "each": [{"state": "the starting surface", "formula": "Ga₄₉F₁₄₇", "bonded_neighbours_Å": {"Ga193": "F195 1.72, F194 1.91, F196 1.93, F177 1.97, F184 1.98, F172 2.29"}, "bonds_that_tie_it_to_the_surface_Å": {"Ga193": [1.91, 1.93, 1.97, 1.98, 2.29]}, "bader_charges_e": {"Ga193": 2.18}, "gap_eV": {"r²SCAN+rVV10": 4.47, "HSE06-D3(BJ)": 6.02}, "band_edges_from_the_vacuum_eV": {"r²SCAN+rVV10": {"highest_filled": -10.18, "lowest_empty": -5.71}, "HSE06-D3(BJ)": {"highest_filled": -11.37, "lowest_empty": -5.35}}, "dipole_e_Å": 0.08, "positions_Å": "F172 0.56 9.53 14.96; F177 -1.67 8.30 16.71; F184 1.10 10.98 16.79; Ga193 -0.15 9.48 17.13; F194 -1.40 10.79 16.54; F195 -0.20 9.50 18.85; F196 1.08 8.05 16.71"}, {"state": "the surface with 1 OCH₃ on its Ga atom and 1 F fewer", "formula": "Ga₄₉CH₃OF₁₄₆", "other_starts_relaxed_by_dft_lie_higher_by_eV": [0.14, 0.14], "bonded_neighbours_Å": {"Ga193": "F195 1.73, F194 1.91, F184 2.01, F177 2.01, F172 2.28, O196 1.91"}, "bonds_that_tie_it_to_the_surface_Å": {"Ga193": [1.91, 2.01, 2.01, 2.28]}, "ligands'_bonds_to_metal_atoms_Å": ["OCH₃: O196–Ga44 1.90, O196–Ga193 1.91"], "rise_from_its_starting_place_Å": -0.01, "bader_charges_e": {"Ga193": 2.14, "O196": -1.21, "sum over the ligands": -0.57}, "gap_eV": {"r²SCAN+rVV10": 3.53, "HSE06-D3(BJ)": 4.82}, "band_edges_from_the_vacuum_eV": {"r²SCAN+rVV10": {"highest_filled": -8.93, "lowest_empty": -5.4}, "HSE06-D3(BJ)": {"highest_filled": -9.85, "lowest_empty": -5.03}}, "dipole_e_Å": 0.42, "positions_Å": "Ga44 1.23 7.70 14.89; F172 0.55 9.55 14.95; F177 -1.71 8.31 16.72; F184 1.09 11.05 16.78; Ga193 -0.13 9.49 17.13; F194 -1.40 10.79 16.53; F195 -0.22 9.56 18.85; O196 1.15 8.12 16.74; C197 1.65 7.33 17.85; H198 0.90 6.61 18.15; H199 2.55 6.81 17.52; H200 1.90 8.01 18.66"}, {"state": "CH₃OH", "formula": "CH₄O", "bonded_neighbours_Å": {"H1": "O2 0.96"}, "bader_charges_e": {"H1": 0.56, "O2": -1.11}}, {"state": "HF", "formula": "HF", "bonded_neighbours_Å": {"H1": "F2 0.92"}, "bader_charges_e": {"H1": 0.72, "F2": -0.72}}, {"state": "the surface without its Ga atom and 3 F", "formula": "Ga₄₈F₁₄₄", "other_starts_relaxed_by_dft_lie_higher_by_eV": [0.28, 0.46], "bonded_neighbours_Å": {"F172": "Ga44 1.84, Ga48 1.94", "F184": "Ga48 1.74", "F177": "Ga15 1.74", "Ga44": "F173 1.83, F96 1.84, F172 1.84, F171 1.85, F175 1.85", "Ga29": "F78 1.83, F135 1.84, F116 1.84, F77 1.85, F97 1.85"}, "gap_eV": {"r²SCAN+rVV10": 4.49, "HSE06-D3(BJ)": 6.03}, "dipole_e_Å": 0.01, "positions_Å": "Ga29 -2.14 11.32 14.68; Ga44 1.17 7.77 14.68; F172 1.01 9.45 15.44; F177 -2.69 8.33 16.70; F184 1.10 11.87 16.70"}, {"state": "GaF₂(OCH₃)", "formula": "GaCH₃OF₂", "bonded_neighbours_Å": {"Ga1": "F3 1.72, F2 1.73, O4 1.74"}, "bader_charges_e": {"Ga1": 1.99, "F2": -0.71, "F3": -0.7, "O4": -1.15}, "homo_lumo_gap_eV": {"r²SCAN+rVV10": 5.07, "HSE06-D3(BJ)": 6.19}, "positions_Å": "Ga1 7.28 7.79 7.58; F2 7.72 9.46 7.69; F3 6.17 7.35 6.35; O4 7.93 6.61 8.69; C5 8.87 6.99 9.69; H6 9.02 8.08 9.75; H7 8.51 6.64 10.66; H8 9.84 6.52 9.48"}, {"state": "GaF₃", "formula": "GaF₃", "bonded_neighbours_Å": {"Ga1": "F4 1.72, F2 1.72, F3 1.72"}, "bader_charges_e": {"Ga1": 2.07, "F4": -0.69}}, {"state": "(GaF₂(OCH₃))₂", "formula": "Ga₂C₂H₆O₂F₄", "bonded_neighbours_Å": {"Ga1": "F3 1.73, F2 1.73, O12 1.90, O4 1.90", "Ga9": "F11 1.73, F10 1.73, O12 1.90, O4 1.90"}, "bader_charges_e": {"Ga1": 2.05, "Ga9": 2.05, "F11": -0.72, "O12": -1.22}}, {"state": "Si(CH₃)₃(OCH₃)", "formula": "SiC₄H₁₂O", "bonded_neighbours_Å": {"Si1": "O14 1.65, C6 1.86, C10 1.87, C2 1.87"}, "bader_charges_e": {"Si1": 3.05, "C10": -0.73, "O14": -1.42}}, {"state": "SiF(CH₃)₃", "formula": "SiC₃H₉F", "bonded_neighbours_Å": {"Si1": "F2 1.61, C11 1.86, C3 1.86, C7 1.86"}, "bader_charges_e": {"Si1": 3.06, "F2": -0.88, "C11": -0.75}}]}, "run_times": ["r²SCAN+rVV10 relaxation in our DFT code, with the learned potential PET-MAD choosing the steps, 10 runs (192 to 200 atoms): 109 to 380 s each on 16 vCPUs (AMD EPYC, Intel Xeon).", "r²SCAN+rVV10 single point in our DFT code, with a search for lower electronic states, 10 runs (192 to 200 atoms): 132 to 470 s each on 16 vCPUs (AMD EPYC, AMD EPYC 9755, Intel Xeon).", "search for low forms with the learned potential PET-MAD and D3(BJ), 6 runs (192 to 200 atoms): 2,551 to 5,739 s each on 16 vCPUs (AMD EPYC, Intel Xeon).", "rev-vdW-DF2 single point in our DFT code, with a search for lower electronic states, 4 runs (192 to 200 atoms): 103 to 236 s each on 16 vCPUs (AMD EPYC, AMD EPYC 9755, Intel Xeon).", "RPBE single point in our DFT code, with a search for lower electronic states, 4 runs (192 to 200 atoms): 83 to 178 s each on 16 vCPUs (AMD EPYC, Intel Xeon).", "HSE06-D3(BJ) single point in our DFT code, with a search for lower electronic states, 3 runs (192 to 196 atoms): 747 to 936 s each on 16 vCPUs (Intel Xeon).", "a run of our DFT code that needed more memory, 3 runs (192 to 196 atoms): 757 to 2,303 s each on 16 vCPUs (AMD EPYC, Intel Xeon).", "ωB97M-V single point in our DFT code, with a search for lower electronic states, 3 runs (192 to 196 atoms): 1,040 to 5,273 s each on 32 vCPUs (AMD EPYC, Intel Xeon).", "HSE06-D3(BJ) single point in our DFT code, with a search for lower electronic states (200 atoms): 32 s on one H100.", "ωB97M-V single point in our DFT code, with a search for lower electronic states (200 atoms): 74 s on one H100.", "search for a molecule's low forms with the learned potential OrbMol-v2, 7 runs (2 to 18 atoms): 9 to 36 s each on 8 vCPUs (AMD EPYC, Intel Xeon).", "r²SCAN+rVV10 relaxation of a molecule in our DFT code, with the learned potential OrbMol-v2 choosing the steps, 7 runs (2 to 18 atoms): 12 to 242 s each on 16 vCPUs (AMD EPYC, Intel Xeon).", "r²SCAN+rVV10 single point of a molecule in our DFT code, with a search for lower electronic states, 6 runs (2 to 18 atoms): 29 to 199 s each on 8 vCPUs (AMD EPYC, Intel Xeon).", "rev-vdW-DF2 single point of a molecule in our DFT code, with a search for lower electronic states, 6 runs (2 to 18 atoms): 18 to 75 s each on 8 vCPUs (AMD EPYC, Intel Xeon).", "RPBE single point of a molecule in our DFT code, with a search for lower electronic states, 6 runs (2 to 18 atoms): 9 to 64 s each on 8 vCPUs (AMD EPYC, Intel Xeon).", "HSE06-D3(BJ) single point of a molecule in our DFT code, with a search for lower electronic states, 4 runs (2 to 14 atoms): 19 to 38 s each on 8 vCPUs (AMD EPYC).", "ωB97M-V single point of a molecule in our DFT code, with a search for lower electronic states, 3 runs (2 to 6 atoms): 61 to 80 s each on 8 vCPUs (AMD EPYC).", "HSE06-D3(BJ) single point of a molecule in our DFT code, with a search for lower electronic states, 2 runs (8 to 16 atoms): 59 to 66 s each on 16 vCPUs (AMD EPYC, Intel Xeon).", "ωB97M-V single point of a molecule in our DFT code, with a search for lower electronic states, 2 runs (8 to 16 atoms): 148 to 442 s each on 16 vCPUs (Intel Xeon).", "r²SCAN+rVV10 single point of a molecule in our DFT code, with a search for lower electronic states (16 atoms): 114 s on 16 vCPUs (Intel Xeon).", "rev-vdW-DF2 single point of a molecule in our DFT code, with a search for lower electronic states (16 atoms): 35 s on 16 vCPUs (AMD EPYC).", "RPBE single point of a molecule in our DFT code, with a search for lower electronic states (16 atoms): 26 s on 16 vCPUs (AMD EPYC).", "HSE06-D3(BJ) single point of a molecule in our DFT code, with a search for lower electronic states (18 atoms): 10 s on one H200.", "ωB97M-V single point of a molecule in our DFT code, with a search for lower electronic states, 2 runs (14 to 18 atoms): 18 to 20 s each on one H200.", "a run of our DFT code that needed more memory (14 atoms): 55 s on 8 vCPUs (AMD EPYC).", "r²SCAN+rVV10 single point of the bulk crystal in our DFT code, with a search for lower electronic states (8 atoms): 5 s on 16 vCPUs (AMD EPYC).", "rev-vdW-DF2 single point of the bulk crystal in our DFT code, with a search for lower electronic states (8 atoms): 5 s on 16 vCPUs (AMD EPYC).", "RPBE single point of the bulk crystal in our DFT code, with a search for lower electronic states (8 atoms): 4 s on 16 vCPUs (AMD EPYC).", "HSE06-D3(BJ) single point of the bulk crystal in our DFT code, with a search for lower electronic states (8 atoms): 56 s on 16 vCPUs (AMD EPYC).", "ωB97M-V single point of the bulk crystal in our DFT code, with a search for lower electronic states (8 atoms): 18 s on one H200."]}